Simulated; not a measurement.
{"material": "amorphous SiO₂/largely crystalline HfO₂ with an oxide layer of 50% Gd and 50% Sc, at 3.6×10¹⁴ cations/cm²", "family": "thinner and thicker dipole layers between amorphous silica and largely crystalline hafnia", "design": {"dopant": "Gd", "codopant": "Sc", "share": 50, "cations": 4}, "added_cations_1e14_per_cm2": {"Gd": 1.81, "Sc": 1.81}, "method": "Learned potentials made this structure. NEP89 quenched the two films, and PET-MAD relaxed them, and then, with every mass set to 25 u, melted the middle of the stack at 5000 K, held it at 3200 K for 4.5 ps, cooled it to 1400 K in 9 ps and then to 100 K, and relaxed it. r²SCAN in VASP at 420 eV (PAW, Γ point, dipole correction) then relaxed it for up to 12 steps, towards 0.12 eV/Å. Atoms tagged 0 stayed where the potentials put them, and those tagged 2 moved as one body. A threshold shift is the vacuum step of a blank, which is the same stack with a layer of HfO₂, less this stack's. The learned potential is poor for open 4f shells, so it melted Y in place of Gd, and only the DFT relaxation tells the two apart. There Gd is trivalent, with its 4f electrons held in the core, so their levels are left out of the gap. Our DFT code has no PAW file of Eu, Gd or Yb with 4f in the core, so VASP calculated these cells. The undoped ones are our DFT code's. The blank's layer has as many cations as this one. What HSE06 adds to the blank is taken from a blank with eight. No cell was tested for whether bonds still join the silica to the hafnia.", "check_against_measurements": "At this dose the method failed its check. With La, Al and Y, mean shifts from the blank were 0.165 V off, where predicting no shift gives 0.166, though the three came out in the measured order. From the stack with no layer, which wasn't the check's zero, they were 0.05 V off. The measured values were interpolated or scaled from other doses, and the other elements and quantities are unchecked at this one. Measured with Gd alone, in other stacks: about −0.35 V from a cap of unknown dose, though +0.11 V without the gate's silicon overlayer (Caraveo-Frescas et al., Applied Physics Letters, 2012). Measured with Sc alone, in other stacks: −0.05 V for a whole film of its oxide, with fixed charge taken out (Adachi et al., ECS Transactions 11(4), 157, 2007).", "limits": "There is no silicon channel, gate metal or fixed charge, and the layer was put at the interface by hand. The potentials have no explicit long-range electrostatics. PET-MAD's energies favour large dipoles more than r²SCAN's do, so it probably exaggerates differences between layers. The slab's free faces can set its gap. The melt's height is fixed by an assumed volume for each oxide, which the added thickness mostly repeats.", "note": "This is one small glass. Its step scatters from glass to glass by 0.6 to 1.2 V, depending on the layer, so only the mean of many is a prediction. A state's shares are of its weight inside VASP's PAW spheres, and another division would give other shares.", "zero_of_the_shifts": "The blank only adds HfO₂ to HfO₂, which should shift nothing, yet its vacuum step lies 0.21 ± 0.05 V from that of the stack with no layer, for an unknown cause. So the zero of these shifts is unsure by about that much, and those from the blank were mostly more negative than the measured ones. This layer's mean shift is negative from the blank and positive from the stack with no layer, so the calculation doesn't show which way it moves a threshold.", "threshold_shift_of_all_cells_V": {"mean": -0.132, "standard_error": 0.083, "cells": 128, "mean_from_the_stack_with_no_layer": 0.081}, "r2SCAN": {"vacuum_step_hafnia_less_silica_eV": -2.535, "slab_gap_eV": 3.829, "highest_filled_state_shares": {"Si": 0.01, "O": 0.99, "Hf": 0.0, "Sc": 0.0, "Gd": 0.0}, "lowest_empty_state_shares": {"Si": 0.0, "O": 0.15, "Hf": 0.85, "Sc": 0.0, "Gd": 0.0}, "threshold_shift_V": 0.977, "largest_force_left_eV_per_angstrom": 0.096, "dopants": {"Gd": {"effective_coordination_number": 4.8, "oxygen_bond_angstrom": 2.283, "share_of_its_oxygens_on_Si": 0.6, "share_of_its_oxygens_on_Hf": 0.4}, "Sc": {"effective_coordination_number": 5.23, "oxygen_bond_angstrom": 2.093, "share_of_its_oxygens_on_Si": 0.27, "share_of_its_oxygens_on_Hf": 0.73}}, "Si_O_Si_bridges": 43, "oxygens_on_one_Si": 10, "O_O_bonds": 0}, "structure_from_the_learned_potentials": {"cell_angstrom": [10.5, 10.5, 28.0], "elements": "Si O Si O Si O Si Si O O O Si O Si O O O Si O O O O Si O Si O O O O Si O O O O O O Si Si Si Si Si O O O O O Si O O O O O O O O O Si O O O Si Si O O O Si O Si O O Si Si O O Hf Hf O O Hf O Hf O O O O Hf Hf O Hf O Hf O O Hf O O O O O Hf O Hf O O O O Hf O O O O Hf O O Hf O O Hf Hf O O Hf O Hf Hf O Hf O O O Hf O O O Hf O O O O O O Hf Hf O O O O Sc O O Sc Gd O Gd", "tags": "0101000011111101111111011001100100101110100001111000001000010100110100101212211221211221122211122111212111112212111122111222121212212212221212221111111111", "positions_angstrom": [[3.743, 9.258, 7.446], [4.676, 4.004, 11.206], [0.996, 9.025, 6.604], [4.51, 3.608, 13.876], [5.669, 6.847, 7.612], [3.729, 0.395, 7.659], [1.188, 6.043, 6.285], [9.689, 3.949, 6.054], [9.022, 10.216, 13.2], [2.163, 5.971, 11.39], [8.958, 4.815, 12.356], [8.716, 1.436, 9.481], [2.067, 7.63, 13.46], [1.626, 4.51, 10.914], [6.398, 7.084, 9.037], [8.041, 6.822, 13.847], [4.672, 1.306, 15.258], [6.523, 6.447, 14.377], [0.214, 4.704, 10.136], [9.068, 0.384, 10.667], [5.762, 5.699, 13.13], [2.967, 10.323, 12.731], [3.985, 4.706, 6.406], [9.108, 2.312, 12.603], [3.845, 2.687, 15.009], [5.349, 4.508, 5.48], [6.988, 3.467, 7.314], [8.636, 2.871, 10.209], [3.361, 1.788, 11.075], [10.188, 5.199, 8.719], [9.614, 4.097, 7.681], [0.746, 0.981, 12.229], [8.946, 6.193, 9.004], [3.477, 3.138, 6.645], [1.221, 8.21, 10.76], [4.702, 2.614, 8.726], [5.425, 4.158, 12.633], [8.812, 6.434, 12.461], [3.907, 3.019, 10.154], [4.295, 1.884, 7.342], [8.059, 3.702, 11.506], [2.595, 9.152, 6.297], [4.532, 5.652, 7.657], [8.241, 4.316, 5.348], [0.747, 9.041, 8.215], [2.593, 3.885, 9.758], [1.415, 7.239, 12.029], [8.068, 7.157, 11.221], [10.377, 6.909, 12.666], [8.18, 1.117, 6.31], [0.695, 7.567, 5.938], [9.844, 1.242, 8.319], [0.072, 10.287, 6.116], [0.232, 5.026, 5.467], [1.903, 0.02, 10.116], [2.716, 5.594, 5.881], [6.854, 4.629, 6.163], [5.634, 1.477, 6.53], [7.288, 1.22, 8.721], [6.781, 3.288, 12.465], [9.772, 1.103, 6.668], [9.581, 0.822, 12.143], [5.046, 8.304, 7.109], [3.22, 8.6, 8.839], [7.221, 4.847, 10.497], [7.589, 6.296, 9.893], [6.85, 6.189, 6.673], [1.767, 9.052, 9.486], [0.929, 5.877, 7.896], [10.278, 2.436, 5.87], [2.273, 0.664, 11.559], [7.044, 1.832, 7.225], [9.567, 10.006, 17.23], [3.104, 3.036, 20.639], [8.981, 10.022, 15.15], [1.855, 6.528, 22.225], [5.958, 4.782, 22.649], [1.786, 8.311, 18.784], [2.952, 10.058, 18.489], [0.708, 4.779, 22.652], [1.855, 3.03, 22.225], [4.242, 1.34, 18.7], [8.353, 3.03, 20.64], [6.971, 1.103, 18.726], [9.398, 3.058, 17.092], [9.767, 8.278, 21.121], [7.105, 3.03, 22.226], [1.67, 6.864, 16.663], [2.85, 3.04, 18.47], [0.711, 8.279, 22.646], [4.517, 8.282, 21.121], [5.632, 10.032, 20.836], [4.27, 4.669, 18.913], [5.518, 4.675, 17.142], [3.909, 3.46, 16.507], [0.71, 1.281, 22.648], [8.352, 6.533, 20.639], [9.462, 1.302, 18.988], [0.349, 4.866, 15.147], [5.521, 8.28, 16.905], [3.151, 4.784, 22.598], [8.313, 6.465, 18.601], [0.381, 6.527, 20.836], [4.483, 6.54, 17.066], [10.266, 8.495, 15.31], [4.315, 8.34, 18.94], [8.067, 9.964, 18.54], [9.501, 8.261, 19.035], [0.383, 3.031, 20.835], [3.102, 10.03, 20.638], [10.15, 1.091, 15.312], [9.768, 4.778, 21.122], [1.771, 4.913, 18.535], [7.008, 4.922, 18.51], [0.244, 1.327, 17.357], [1.738, 1.256, 18.813], [8.402, 1.284, 22.597], [1.854, 10.029, 22.223], [0.33, 8.314, 17.378], [1.398, 2.965, 17.022], [7.1, 10.078, 16.497], [9.768, 1.281, 21.122], [5.96, 1.28, 22.651], [7.104, 6.531, 22.224], [8.003, 2.956, 18.518], [3.152, 8.28, 22.596], [2.966, 6.606, 18.453], [3.152, 1.282, 22.591], [7.049, 8.088, 18.231], [8.399, 4.782, 22.594], [4.517, 4.782, 21.122], [9.511, 4.753, 19.009], [8.403, 8.281, 22.598], [8.352, 10.032, 20.64], [0.221, 4.684, 17.185], [5.631, 3.031, 20.837], [3.102, 6.531, 20.639], [5.96, 8.283, 22.648], [6.512, 2.898, 17.06], [0.379, 10.03, 20.836], [5.896, 7.829, 14.99], [4.52, 1.28, 21.12], [7.106, 10.031, 22.227], [5.631, 6.533, 20.834], [4.247, 9.807, 16.802], [9.628, 6.534, 17.109], [6.592, 5.46, 15.666], [5.665, 1.081, 17.084], [1.61, 10.1, 16.842], [1.433, 3.675, 12.243], [0.777, 6.81, 14.747], [0.364, 2.985, 13.873], [2.377, 2.097, 14.644], [2.922, 10.408, 14.817]]}, "structure_after_r2SCAN": {"cell_angstrom": [10.5, 10.5, 28.0], "elements": "Si O Si O Si O Si Si O O O Si O Si O O O Si O O O O Si O Si O O O O Si O O O O O O Si Si Si Si Si O O O O O Si O O O O O O O O O Si O O O Si Si O O O Si O Si O O Si Si O O Hf Hf O O Hf O Hf O O O O Hf Hf O Hf O Hf O O Hf O O O O O Hf O Hf O O O O Hf O O O O Hf O O Hf O O Hf Hf O O Hf O Hf Hf O Hf O O O Hf O O O Hf O O O O O O Hf Hf O O O O Sc O O Sc Gd O Gd", "tags": "0101000011111101111111011001100100101110100001111000001000010100110100101212211221211221122211122111212111112212111122111222121212212212221212221111111111", "positions_angstrom": [[3.743, 9.258, 7.446], [4.728, 4.053, 11.128], [0.996, 9.025, 6.604], [4.602, 3.601, 13.773], [5.669, 6.847, 7.612], [3.729, 0.395, 7.659], [1.188, 6.043, 6.285], [9.689, 3.949, 6.054], [9.153, 10.132, 13.063], [2.244, 6.086, 11.194], [9.008, 4.814, 12.33], [8.716, 1.444, 9.456], [2.217, 7.669, 13.354], [1.693, 4.594, 10.838], [6.398, 7.084, 9.037], [8.179, 6.876, 13.775], [4.907, 1.154, 14.942], [6.659, 6.438, 14.234], [0.234, 4.719, 10.138], [9.065, 0.373, 10.614], [5.897, 5.674, 13.016], [3.049, 10.217, 12.435], [3.985, 4.706, 6.406], [9.194, 2.278, 12.558], [4.021, 2.51, 14.794], [5.349, 4.508, 5.48], [6.988, 3.467, 7.314], [8.686, 2.884, 10.174], [3.398, 1.86, 11.057], [10.188, 5.199, 8.719], [9.614, 4.097, 7.681], [0.82, 1.002, 12.096], [8.946, 6.193, 9.004], [3.477, 3.138, 6.645], [1.242, 8.381, 10.772], [4.702, 2.614, 8.726], [5.516, 4.149, 12.527], [8.929, 6.441, 12.387], [3.929, 3.067, 10.11], [4.295, 1.884, 7.342], [8.115, 3.712, 11.46], [2.595, 9.152, 6.297], [4.532, 5.652, 7.657], [8.241, 4.316, 5.348], [0.747, 9.041, 8.215], [2.623, 3.923, 9.684], [1.524, 7.316, 11.927], [8.126, 7.171, 11.192], [10.511, 6.878, 12.556], [8.18, 1.117, 6.31], [0.695, 7.567, 5.938], [9.844, 1.242, 8.319], [0.072, 10.287, 6.116], [0.232, 5.026, 5.467], [1.933, 0.147, 9.929], [2.716, 5.594, 5.881], [6.854, 4.629, 6.163], [5.634, 1.477, 6.53], [7.288, 1.22, 8.721], [6.843, 3.231, 12.39], [9.772, 1.103, 6.668], [9.654, 0.8, 12.053], [5.046, 8.304, 7.109], [3.22, 8.6, 8.839], [7.252, 4.86, 10.494], [7.596, 6.314, 9.88], [6.85, 6.189, 6.673], [1.785, 9.126, 9.444], [0.929, 5.877, 7.896], [10.278, 2.436, 5.87], [2.325, 0.693, 11.399], [7.044, 1.832, 7.225], [9.78, 9.888, 17.024], [3.32, 2.908, 20.34], [9.151, 9.88, 14.975], [2.071, 6.4, 21.926], [6.174, 4.654, 22.35], [2.001, 8.208, 18.567], [3.159, 9.947, 18.224], [0.924, 4.65, 22.353], [2.071, 2.902, 21.926], [4.466, 1.21, 18.47], [8.569, 2.901, 20.341], [7.199, 0.995, 18.441], [9.606, 2.936, 16.815], [9.983, 8.15, 20.822], [7.321, 2.902, 21.927], [1.92, 6.806, 16.452], [3.064, 2.91, 18.207], [0.926, 8.15, 22.347], [4.733, 8.154, 20.822], [5.848, 9.904, 20.537], [4.491, 4.522, 18.65], [5.722, 4.541, 16.913], [4.13, 3.231, 16.324], [0.926, 1.152, 22.349], [8.568, 6.405, 20.34], [9.683, 1.2, 18.717], [0.562, 4.773, 14.996], [5.685, 8.154, 16.728], [3.367, 4.656, 22.298], [8.511, 6.345, 18.311], [0.597, 6.398, 20.537], [4.675, 6.396, 16.848], [10.444, 8.38, 15.131], [4.534, 8.21, 18.665], [8.262, 9.843, 18.277], [9.699, 8.127, 18.767], [0.599, 2.902, 20.536], [3.317, 9.901, 20.339], [10.343, 0.935, 15.121], [9.984, 4.65, 20.823], [1.995, 4.792, 18.279], [7.217, 4.796, 18.25], [0.463, 1.194, 17.096], [1.966, 1.123, 18.539], [8.618, 1.156, 22.298], [2.07, 9.9, 21.924], [0.549, 8.22, 17.164], [1.594, 2.846, 16.792], [7.31, 9.942, 16.264], [9.984, 1.153, 20.823], [6.175, 1.152, 22.352], [7.319, 6.403, 21.925], [8.218, 2.838, 18.234], [3.368, 8.152, 22.297], [3.147, 6.491, 18.184], [3.368, 1.154, 22.292], [7.265, 7.96, 17.976], [8.615, 4.653, 22.295], [4.733, 4.654, 20.823], [9.704, 4.626, 18.739], [8.619, 8.153, 22.298], [8.568, 9.904, 20.341], [0.419, 4.539, 16.985], [5.847, 2.903, 20.538], [3.318, 6.403, 20.34], [6.176, 8.155, 22.349], [6.744, 2.798, 16.783], [0.595, 9.901, 20.537], [5.932, 7.784, 14.79], [4.736, 1.152, 20.821], [7.322, 9.903, 21.928], [5.847, 6.404, 20.535], [4.462, 9.707, 16.589], [9.878, 6.412, 16.877], [6.801, 5.464, 15.529], [5.866, 0.984, 16.801], [1.808, 9.958, 16.609], [1.583, 3.81, 12.21], [0.956, 6.696, 14.596], [0.525, 2.887, 13.769], [2.564, 1.891, 14.454], [3.127, 10.152, 14.52]]}, "run_times": ["melt and quench of 2 cells with the learned potential PET-MAD, 64 runs (154 atoms): 2,725 to 5,747 s each on 4 vCPUs (AMD EPYC, Intel Xeon).", "r²SCAN relaxation in VASP, 128 runs (154 atoms): 889 to 4,118 s each on 16 vCPUs (AMD EPYC, Intel Xeon).", "HSE06 single point in VASP, 4 runs (154 atoms): 1,072 to 1,148 s each on 16 vCPUs (AMD EPYC, Intel Xeon)."]}